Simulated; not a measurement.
{"formula": "K3Ce3InS8", "space_group": "R-3m", "property": "relaxed structure and formation energy", "method": {"name": "r²SCAN+rVV10", "program": "dft", "known_error": "On compounds with a large volume per atom in our tests, it missed measured formation enthalpies by 0.06 eV per atom and volumes by 1.7% on average. Its competing phases and elements may have used any of our builds. Put on one zero, their energies agreed within 0.13 meV per atom in nine of ten, but about one magnetic run in fifty ended in another state."}, "notes": ["A learned potential took the relaxation's first steps, and DFT finished it. No distortion of lower symmetry was looked for, except any that an order of spins or orbitals brings, so the crystal may be unstable against one.", "The hull is built from a list of measured and predicted phases of these elements, in the same method. Most of those were relaxed by a learned potential and then loosely by DFT, which in a few left the potential's cell as it was.", "The states at the Fermi level are averaged over about 0.1 eV.", "A label such as S1 counts that element's sites, in the structure's order.", "The formation energy is relative to bcc K, fcc Ce, fcc In and orthorhombic S₈.", "Our list of phases has no other structure of this formula, so none was compared.", "r²SCAN leaves the 4f electron of trivalent Ce at the Fermi level, which can make an insulator a metal. A partly filled 4f shell has several states in r²SCAN, and a calculation can end in one that is up to 0.1 eV per atom above the lowest.", "r²SCAN+rVV10 can give a metal moments that are too large, or that the real one lacks, and can choose the wrong order.", "The moment on Ce is the spin alone, without the orbital moment, which opposes the spin and is usually larger."], "caution": "Some of these results are doubtful; see the notes after them.", "structure": {"cell": {"a": 8.154, "c": 22.096}, "sites": [["K", "9d", 0.5, 0, 0.5], ["Ce", "9e", 0.5, 0, 0], ["In", "3a", 0, 0, 0], ["S", "6c", 0, 0, 0.2639], ["S", "18h", 0.1601, 0.8399, 0.0664]], "relaxed_in": "r²SCAN+rVV10", "before_relaxation": {"source": "a calculated one from the Alexandria database", "space_group": "R-3m", "cell": {"a": 8.213, "c": 22.405}, "sites": [["K", "9d", 0.5, 0, 0.5], ["Ce", "9e", 0.5, 0, 0], ["In", "3a", 0, 0, 0], ["S", "6c", 0, 0, 0.2652], ["S", "18h", 0.1616, 0.8384, 0.0654]]}}, "values": {"formation_energy_eV_per_atom": -1.824, "energy_above_hull_meV_per_atom": 49, "cohesive_energy_eV_per_atom": 4.69, "band_gap_eV": 0.0, "states_at_fermi_level_per_eV_per_atom": 1.0, "unenhanced_sommerfeld_coefficient_mJ_per_K2_per_mol_of_atoms": 2.36, "density_g_per_cm3": 3.56, "volume_Å3_per_atom": 28.27, "magnetic_order": "antiferromagnetic", "kind_of_order_is_decided_in_this_method": false, "net_moment_μB_per_formula_unit": 0.0, "dimensions_of_bonding": 3, "is_polar": false, "nearest_neighbours_Å": {"In–S": 2.69, "Ce–S": 2.81, "K–S": 3.19}, "neighbours": {"K": "6 S (2 at 3.19 and 4 at 3.20 Å) [KS₆ octahedron, angles 75 to 105°]", "Ce": "6 S at 2.81 Å [CeS₆ octahedron, angles 82 to 98°]", "In": "6 S at 2.69 Å [InS₆ octahedron, angles 87 to 93°]", "S1": "3 Ce at 2.81 Å and 3 K at 3.19 Å", "S2": "1 In at 2.69 Å, 2 Ce at 2.81 Å and 2 K at 3.20 Å"}, "lowest_mixture_of_other_formulas": [{"formula": "KCeS2", "space_group": "R-3m", "share_of_atoms": 0.495, "formation_energy_eV_per_atom": -2.144, "structure_is_from": "the Materials Project"}, {"formula": "KInS2", "space_group": "C2/c", "share_of_atoms": 0.267, "formation_energy_eV_per_atom": -1.162, "structure_is_from": "the Materials Project"}, {"formula": "Ce3S5", "space_group": "Pnma", "share_of_atoms": 0.152, "formation_energy_eV_per_atom": -2.321, "structure_is_by_analogy": true}, {"formula": "KCe2S6", "space_group": "Immm", "share_of_atoms": 0.086, "formation_energy_eV_per_atom": -1.72, "structure_is_by_analogy": true}], "energy_above_that_mixture_meV_per_atom": 49}, "notes_on_the_results": {"notes": ["Through its 6 S, Ce shares edges with 4 Ce and 2 In. Through its 6 S, In shares edges with 6 Ce. That count leaves out K.", "The magnetic order is undecided, since the lowest states are too close to rank with confidence.", "The magnetic order is in doubt, since the runs that ranked the orders may have filled the orbitals differently.", "Any gap is under 0.05 eV. Its Fermi level lies less than 0.1 eV above a gap of about 1.2 eV, with 4 electrons between them for every 30 atoms, and less than 0.1 eV below a gap of about 0.6 eV, with 2 holes between them for every 30 atoms."]}, "run_times": {"relaxation_and_ground_state": ["The learned potential PET-MAD, first guess at the structure, which DFT may not use (15 atoms): 9 s on 4 vCPUs (Intel Xeon).", "r²SCAN+rVV10 single point (15 atoms, 3×3×3 k-mesh, spin-polarised): 1.9 min on 4 vCPUs (Intel Xeon).", "r²SCAN+rVV10 single point, 4 runs (spin-polarised): from 41 s (15 atoms, 98 k-points, light settings) to 1.8 min (15 atoms, 6×6×6 k-mesh) on 16 vCPUs (Intel Xeon), summing to 4.5 min.", "r²SCAN+rVV10 relaxation (15 atoms, 98 k-points, spin-polarised, 4 steps): 2.0 min on 16 vCPUs (Intel Xeon).", "r²SCAN+rVV10 single point (15 atoms, 108 k-points, light settings): 11 s on 4 vCPUs (Intel Xeon).", "r²SCAN+rVV10 single point, 4 runs (spin-polarised): from 23 s (15 atoms, 108 k-points, light settings) to 1.8 min (30 atoms, 108 k-points) on 16 vCPUs (Intel Xeon), summing to 3.8 min.", "r²SCAN+rVV10 relaxation, 2 runs (spin-polarised, 4 steps): 56 s (15 atoms, 6×6×6 k-mesh) and 4.8 min (30 atoms, 108 k-points) on 16 vCPUs (Intel Xeon).", "r²SCAN+rVV10 single point with band energies (30 atoms, 108 k-points, bands at 122 k-points, spin-polarised): 6.0 min on 16 vCPUs (Intel Xeon).", "Together these used 6.0 vCPU-hours."]}}